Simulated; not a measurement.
{"formula": "TaSe2", "space_group": "Pm", "property": "magnetic ground state among collinear orders", "method": {"name": "r²SCAN+rVV10", "program": "dft", "known_error": "On insulators without a U in our tests, it told rightly whether a magnet has a net moment or is an antiferromagnet in 124 of 135, missed measured ordered moments by 0.4 μB on average, and gave an order to 9 of 22 that really have none. Its competing phases and elements may have used any of our builds. Put on one zero, their energies agreed within 0.13 meV per atom in nine of ten, but about one magnetic run in fifty ended in another state."}, "notes": ["The moments are spins alone, and a site's is that within a sphere whose radius is about 0.4 of its atom's shortest bond.", "A label such as Ta1 counts that element's sites, in the structure's order.", "The values with spin–orbit coupling rest on a further run, with no atom moved and the spins started along c. All the others leave it out.", "The ground state's two gaps alone don't show whether spin–orbit coupling has inverted the bands.", "The magnetic orders were compared without spin–orbit coupling, which is strong on Ta, and can change which is lowest."], "caution": "Some of these results are doubtful; see the notes after them.", "values": {"magnetic_order": "antiferromagnetic", "kind_of_order_is_decided_in_this_method": true, "net_moment_μB_per_formula_unit": 0.0, "site_moments_μB": {"Ta1": [0.12, -0.12], "Ta2": [0.4, -0.4]}, "with_spin_orbit": {"sizes_of_spin_moments_μB": {"Ta": {"from": 0.12, "to": 0.38}}}, "without_it_on_the_same_k_points": {"sizes_of_spin_moments_μB": {"Ta": {"from": 0.12, "to": 0.4}}}, "list_of_orders_from_another_structure_or_filling": [{"order": "the ground state's order (spins opposed in all of the Ta–Ta pairs at 5.97 Å)", "energy_meV_per_magnetic_atom": -25}, {"order": "parallel spins (0.4 μB on Ta)", "energy_meV_per_magnetic_atom": 0}, {"order": "spins opposed in none of the Ta–Ta pairs at 5.97 Å, none at 5.99 Å and all at 6.80 Å (0.4 μB on Ta)", "energy_meV_per_magnetic_atom": 3.6}, {"order": "no moments", "energy_meV_per_magnetic_atom": 49}]}, "structure": {"cell": {"a": 5.969, "b": 3.456, "c": 6.794, "beta": 107.12}, "sites": [["Ta", "1a", 0, 0, 0], ["Ta", "1b", 0.4974, 0.5, 0.9999], ["Se", "1a", 0.245, 0, 0.7424], ["Se", "1a", 0.4179, 0, 0.258], ["Se", "1b", 0.7457, 0.5, 0.7447], ["Se", "1b", 0.9169, 0.5, 0.2558]], "relaxed_in": "r²SCAN+rVV10", "starting_structure": "a calculated one from the Alexandria database"}, "ground_state": {"method": "r²SCAN+rVV10", "program": "dft", "energy_above_hull_meV_per_atom": 0}, "notes_on_the_results": {"notes": ["By their coarse meshes of k-points, the list's energies can be several meV off.", "The runs in the list of orders had another structure, spin state or filling of the orbitals than the ground state, so their energies don't measure the coupling of its spins.", "The crystal's structure is within 0.1 Å of space group R3m.", "The crystal's relaxation began in space group Fmm2 with 3 atoms in the primitive cell, and didn't keep that symmetry.", "Spins are parallel out to 3.46 Å, and opposed in all of the Ta2–Ta2 pairs at 5.97 Å and in none at 6.79 Å. The spins form alternating (100) layers, 5.7 Å apart.", "This is the lowest state found from 11 collinear starts. The list's distances and energies, per magnetic atom, are from rougher runs with fewer k-points, on the structure to which parallel spins first relaxed. With the two compared states relaxed and with the full k-points, this state lies 29 meV per magnetic atom below parallel spins. The atoms that count as magnetic here are half of the Ta.", "Parallel spins gain 32 meV per magnetic atom by a distortion that changes the crystal's symmetry, to which an opposed order led, and the comparison allows for that.", "Calculated moments can open a gap as narrow as this crystal's in one that is really a metal, as r²SCAN's do in TaSe₂, though a real gap may also be wider."]}}